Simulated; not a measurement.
{"formula": "LiBa4Ta3O12", "space_group": "P6_3mc", "property": "relaxed structure and ground state", "method": {"name": "r²SCAN", "program": "dft", "spin_orbit_shift_from": {"band gap": "r²SCAN+SOC", "formation energy": "r²SCAN+SOC"}, "in_general": "The crystal is relaxed with density functional theory in a plane-wave PAW code, using r²SCAN, a meta-GGA functional, with spin. DFT starts from a learned potential's guess (PET-MAD or PET-OMat) where that lies near the starting structure, and from the starting structure too where the guess goes far. A few collinear magnetic orders are tried wherever a moment survives, and the relaxation keeps the starting symmetry unless such an order lowers it. All this is at 0 K, for perfectly ordered crystals, without zero-point energy, spin–orbit coupling, a Hubbard U or long-range dispersion forces."}, "values": {"volume_Å3_per_atom": 13.93, "density_g_per_cm3": 7.69, "formation_energy_eV_per_atom": -3.251, "cohesive_energy_eV_per_atom": 6.64, "band_gap_eV": 3.71, "least_direct_gap_eV": 3.71, "formation_energy_with_spin_orbit_eV_per_atom": -3.249, "band_gap_with_spin_orbit_eV": 3.63, "magnetic_order": "none"}, "structure": {"cell": {"a": 5.798, "c": 19.141}, "sites": [["Li", "2a", 0, 0, 0.0238], ["Ba", "2a", 0, 0, 0.1862], ["Ba", "2b", "1/3", "2/3", 0.0444], ["Ba", "2b", "1/3", "2/3", 0.4418], ["Ba", "2b", "1/3", "2/3", 0.8199], ["Ta", "2a", 0, 0, 0.3797], ["Ta", "2b", "1/3", "2/3", 0.25], ["Ta", "2b", "1/3", "2/3", 0.6234], ["O", "6c", 0.1693, 0.8307, 0.3105], ["O", "6c", 0.1735, 0.8265, 0.5714], ["O", "6c", 0.159, 0.841, 0.9317], ["O", "6c", 0.4988, 0.5012, 0.1927]], "relaxed_in": "r²SCAN", "starting_structure": "a measured one from the Crystallography Open Database", "before_relaxation": {"space_group": "P6_3mc", "cell": {"a": 5.802, "c": 19.085}, "sites": [["Li", "2a", 0, 0, 0], ["Ba", "2a", 0, 0, 0.1875], ["Ba", "2b", "1/3", "2/3", 0.0625], ["Ba", "2b", "1/3", "2/3", 0.4375], ["Ba", "2b", "1/3", "2/3", 0.8125], ["Ta", "2a", 0, 0, 0.375], ["Ta", "2b", "1/3", "2/3", 0.25], ["Ta", "2b", "1/3", "2/3", 0.625], ["O", "6c", 0.1667, 0.8333, 0.3125], ["O", "6c", 0.1667, 0.8333, 0.5625], ["O", "6c", 0.1667, 0.8333, 0.9375], ["O", "6c", 0.5, 0.5, 0.1875]]}}, "measured": ["The calculation began from the structure of COD 1528754 (Negas et al., Journal of Solid State Chemistry, 1973)."], "notes_on_the_results": {"notes": ["Relaxed LiBa₄Ta₃O₁₂: space group P6_3mc, 40 atoms in the primitive cell, 13.93 Å³ per atom, 7.69 g/cm³", "Neighbours: Li has 6 O (3 at 1.97 and 3 at 2.38 Å) [LiO₆ octahedron, uneven bonds, angles 71 to 100°]. Ba1 and Ba4 have 12 O at 2.76 to 2.96 Å [BaO₁₂ cuboctahedron]. Ba2 has 12 O (3 at 2.78, 6 at 2.95 and 3 at 3.29 Å) [BaO₁₂ cuboctahedron]. Ba3 has 12 O (6 at 2.91, 3 at 2.96 and 3 at 3.01 Å) [BaO₁₂ anticuboctahedron]. Ta1 and Ta3 have 6 O (3 at 1.88 to 1.89 and 3 at 2.15 to 2.16 Å) [TaO₆ octahedron, uneven bonds, angles 86 to 95°]. Ta2 has 6 O (3 at 1.99 and 3 at 2.01 Å) [TaO₆ octahedron]. O1 and O4 have 2 Ta at 1.99 to 2.16 Å (175 to 177° apart) and 4 Ba at 2.90 to 3.29 Å. O2 has 1 Ta at 1.89 Å, 1 Li at 1.97 Å and 4 Ba (1 at 2.80, 2 at 2.95 and 1 at 2.96 Å). O3 has 1 Ta at 1.88 Å, 1 Li at 2.38 Å and 4 Ba (1 at 2.76, 1 at 2.78 and 2 at 2.91 Å). The shortest Li–Ta distance is 2.76 Å, Li–Ba 3.11 Å, Ba–Ta 3.48 Å and Ba–Ba 3.88 Å.", "DFT ends in this structure both from the starting structure and from a learned potential's guess.", "Formation energy: −3.251 eV per atom, from bcc Li (space group Im-3m), bcc Ba (space group Im-3m), bcc Ta (space group Im-3m) and O₂ molecules.", "Magnetism: no moments survive from a start with parallel spins.", "Band gap (r²SCAN): 3.71 eV, direct, at Γ.", "Band gap in r²SCAN, with spin–orbit coupling: 3.63 eV, against 3.71 eV without it. With it the gap is direct, or nearly so.", "In r²SCAN the coupling raises the formation energy by 0.002 eV per atom, to −3.249."]}, "run_times": {"this_calculation": ["The learned potential PET-MAD, first guess at the structure, which DFT may not use (40 atoms): 11 s on 4 vCPUs (Intel Xeon).", "r²SCAN single point, 3 runs (40 atoms): from 26 s (98 k-points) to 35 s (32 k-points, spin-polarised) on 16 vCPUs, summing to 89 s.", "r²SCAN single point (40 atoms, 16 k-points): 15 s on 4 vCPUs (AMD EPYC).", "r²SCAN relaxation, 2 runs (40 atoms): 11 s (16 k-points, 7 steps) and 37 s (32 k-points, 8 steps) on 16 vCPUs (AMD EPYC).", "r²SCAN single point with band energies (40 atoms, 32 k-points, bands at 40 k-points): 20 s on 16 vCPUs (AMD EPYC).", "r²SCAN single point with band energies (40 atoms, 32 k-points, bands at 4 k-points): 31 s on 4 vCPUs (AMD EPYC).", "r²SCAN+SOC single point with band energies (40 atoms, 16 k-points, bands at 7 k-points): 2.9 min on 16 vCPUs (Intel Xeon).", "Together these used 92 vCPU-minutes."]}}